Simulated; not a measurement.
{"formula": "K2(H6TeO6)(SeO4)", "space_group": "C2/c", "property": "effective masses", "method": {"name": "r²SCAN without spin–orbit coupling or phonons, as the bare bands' conductivity masses, averaged over each edge's carriers at 300 K", "program": "The DFT code and BoltzTraP2 26.3.1", "known_error": "We have no test on bands as narrow as its holes', whose masses depend strongly on the functional, and whose real carriers often hop as small polarons, while in our tests the electrons' masses of 12 semiconductors were 8% off HSE06's."}, "notes": ["A carrier's mass is the harmonic mean over directions.", "The distance to the next band is the least at one k-point, among the states within 0.1 eV of the edge.", "A density-of-states mass gives the effective density of states at 300 K, and can lie under the conductivity mass where a band isn't parabolic.", "Coordinates of k are in the reciprocal axes of the conventional cell.", "The remaining notes are on the crystal's structure and ground state.", "The gap in r²SCAN is typically 20 to 30% too narrow, by our tests."], "values": {"electron_mass_mₑ": 0.71, "electron_masses_by_direction_mₑ": {"at 4° from c": 0.67, "at 4° from the normal to the bc plane": 0.72, "along b": 0.75}, "electron_density_of_states_mass_mₑ": 0.69, "effective_density_of_conduction_states_at_300_K_per_cm3": 1.4e+19, "conduction_bottom_at": "Γ", "distance_to_the_next_conduction_band_eV": 0.42, "hole_mass_mₑ": 20, "hole_masses_by_direction_mₑ": {"at 7° from the normal to the bc plane": 14, "at 7° from c": 21, "along b": 32}, "hole_density_of_states_mass_mₑ": 16, "effective_density_of_valence_states_at_300_K_per_cm3": 1.7e+21, "valence_top_at": "zone-boundary point k = (1, 0, 0)", "distance_to_the_next_valence_band_eV": 0.0}, "structure": {"cell": {"a": 11.575, "b": 6.424, "c": 13.753, "beta": 105.98}, "sites": [["K", "8f", 0.1513, 0.1958, 0.6394], ["H", "8f", 0.0951, 0.4824, 0.4326], ["H", "8f", 0.1059, 0.015, 0.8927], ["H", "8f", 0.1618, 0.3009, 0.14], ["Te", "4c", 0.25, 0.25, 0], ["Se", "4e", 0, 0.2878, 0.25], ["O", "8f", 0.0342, 0.4343, 0.1629], ["O", "8f", 0.0982, 0.1113, 0.9474], ["O", "8f", 0.1175, 0.1407, 0.3001], ["O", "8f", 0.1713, 0.4834, 0.4873], ["O", "8f", 0.2326, 0.2208, 0.1353]], "relaxed_in": "r²SCAN", "starting_structure": "a calculated one from the Materials Project"}, "ground_state": {"method": "r²SCAN", "program": "dft", "energy_above_hull_meV_per_atom": 0, "magnetic_order": "none"}, "notes_on_the_results": {"notes": ["The remaining notes are on the crystal's structure and ground state.", "The crystal's relaxation began in space group Cc with 40 atoms in the primitive cell, and ended within 0.03 Å of the higher symmetry of space group C2/c."]}, "run_times": {"this_property": ["r²SCAN single point with band energies, 6 runs (40 atoms, 24 k-points): from 12 s (bands at 5 k-points) to 2.1 min (bands at 320 k-points) on 16 vCPUs (AMD EPYC), summing to 7.3 min.", "BoltzTraP2, band interpolation and Boltzmann transport (40 atoms, 12 bands, 389 irreducible k-points): 19 s on 4 vCPUs (AMD EPYC).", "Together these used 2.0 vCPU-hours."]}}